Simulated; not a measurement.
{"formula": "TiSn9O20", "space_group": "C2/m", "property": "vacancy", "of": {"defect": "Ti vacancy", "charge": 0}, "method": {"name": "r²SCAN supercell, relaxed in a fixed cell", "program": "dft", "known_error": "In 25 pure metals the vacancy's energy was 0.3 eV from the measured one on average and up to 1.1 eV off, and five vacancies other than O's in compounds with a gap were 0.2 to 1.1 eV too low; no alloy or metallic compound was checked, and of magnetic compounds only two oxides, whose O vacancies were 0.3 and 0.9 eV too high."}, "notes": ["It is in a supercell of 90 atoms that repeats every 10.0 Å.", "In the compound the chemical potential of Ti is at most its element's, and wherever it is lower, the vacancy costs less by as much.", "Only the neutral defect was calculated, though in a crystal with a gap a charged one may cost less.", "The values leave out spin–orbit coupling.", "The remaining notes are on the crystal's structure and ground state.", "The gap in r²SCAN is typically 20 to 30% too narrow, by our tests."], "caution": "Some of these results are doubtful; see the notes after them.", "structure": {"cell": {"a": 14.379, "b": 6.705, "c": 7.425, "beta": 92.48}, "sites": [["Ti", "2a", 0, 0, 0], ["Sn", "2c", 0, 0, 0.5], ["Sn", "4i", 0.1976, 0, 0.1988], ["Sn", "4i", 0.1994, 0, 0.7015], ["Sn", "4i", 0.3992, 0, 0.4013], ["Sn", "4i", 0.4012, 0, 0.9022], ["O", "4g", 0, 0.2987, 0], ["O", "4i", 0.0565, 0, 0.2469], ["O", "4i", 0.1329, 0, 0.9428], ["O", "4i", 0.2599, 0, 0.4554], ["O", "4i", 0.338, 0, 0.1451], ["O", "4i", 0.4618, 0, 0.6567], ["O", "8j", 0.1009, 0.1946, 0.5952], ["O", "8j", 0.1999, 0.3056, 0.1976]], "relaxed_in": "r²SCAN", "starting_structure": "a calculated one from the Materials Project"}, "values": {"formation_energy_with_its_atom_put_in_its_element_eV": 16.37, "element_as": "ω-Ti (space group P6/mmm, lower in r²SCAN than its usual form)", "change_of_net_moment_muB": 0.0}, "ground_state": {"method": "r²SCAN", "program": "dft", "energy_above_hull_meV_per_atom": 11, "magnetic_order": "none"}, "notes_on_the_results": {"notes": ["With no atom moved, it would take 19.08 eV in a run without spin, and perhaps far less with spin. In the unrelaxed cell, electrons or holes crowd the bands, for which our own rough estimate has taken 0.22 eV off. Without such corrections, relaxing gains 2.93 eV.", "Relaxing moves the nearest atoms: 6 O by between 1.07 Å inwards and 0.20 Å outwards. That counts only the distance from the site, and the whole move is up to 1.89 Å. The distances that shorten by 0.4 Å or more, to under 3.6 Å, are 1 O–O from 3.01 to 1.40 Å, 1 O–O from 2.81 to 1.50 Å, 1 O–Sn from 4.82 to 3.08 Å, 1 O–Sn from 3.73 to 3.10 Å, 1 O–Sn from 4.73 to 3.23 Å, 1 O–O from 2.81 to 2.37 Å and 3 more, which may include new bonds.", "The crystal's gap in r²SCAN is 2.21 eV, and the vacancy leaves 4.0 electrons in it, about 0.5 eV above the valence band. Further filled levels lie up to about 0.2 eV above the valence band.", "A learned potential (PET-OMat) gave DFT its first guess. It also pushed the atoms around this vacancy to look for other minima, and the lowest that it reached in that way led DFT to the form that counts. Such a search can miss a still lower one. Nine further starting structures for DFT had a new bond or two between the vacancy's anions, or one anion moved into the empty site. Those gave no clearly lower form. Also relaxed: the same site from a starting structure with bonded anions, 0.42 eV higher (its largest move is O's 1.29 Å, its shortest new contact is O–O at 1.32 Å and its highest filled level lies about 0.3 eV above the valence band); the same site from a starting structure with bonded anions, 0.42 eV higher (its largest move is O's 1.73 Å, its shortest new contact is O–O at 1.40 Å and its highest filled level lies about 0.6 eV above the valence band); the same site from a starting structure with bonded anions, 0.46 eV higher (its largest move is O's 1.61 Å, its shortest new contact is O–O at 1.45 Å and its highest filled level lies about 0.6 eV above the valence band); the same site from a starting structure with an anion in the empty site, 0.48 eV higher; the same site from a starting structure with an anion in the empty site, 0.53 eV higher; the same site from its first guess, 1.01 eV higher; the same site from a starting structure with bonded anions, 2.07 eV higher; the same site from a starting structure with bonded anions, 3.08 eV higher."]}, "run_times": {"this_property": ["The learned potential PET-OMat, relaxations of a supercell with a vacancy (89 atoms, 1 defect position): 87 s on 16 vCPUs (AMD EPYC).", "r²SCAN relaxation in a fixed cell, 16 runs (8 k-points): from 26 s (89 atoms, 6 steps) to 5.4 min (89 atoms, spin-polarised, 17 steps) on 16 vCPUs (AMD EPYC), summing to 30 min.", "r²SCAN single point, 30 runs: from 14 s (30 atoms, 81 k-points) to 85 s (89 atoms, 3×3×3 k-mesh) on 16 vCPUs (AMD EPYC), summing to 24 min.", "r²SCAN single point (30 atoms, 24 k-points): 19 s on 4 vCPUs (AMD EPYC).", "Together these used 15 vCPU-hours.", "Its runs, timed or not, include those on the perfect crystal, but not any shared ones behind its element's energy."]}}